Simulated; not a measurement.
{"formula": "Y2Pt5Au", "space_group": "Pbam", "property": "relaxed structure and formation energy", "method": {"name": "r²SCAN", "program": "our DFT code", "known_error": "On alloys and other crystals with few anions or none in our tests, it missed measured formation enthalpies by 0.05 eV per atom and volumes by 1.5% on average. Its competing phases and elements may have used any of our builds. Put on one zero, their energies agreed within 0.13 meV per atom in nine of ten, but about one magnetic run in fifty ended in another state."}, "notes": ["A learned potential took the relaxation's first steps, and DFT finished it. No distortion of lower symmetry was looked for, except any that an order of spins or orbitals brings, so the crystal may be unstable against one.", "The values with spin–orbit coupling rest on a further run, with no atom moved. All the others leave it out. In our tests on six compounds, our DFT code and VASP differed by 0.01 eV per atom on average in the coupling's effect on the formation energy.", "The hull is built from a list of measured and predicted phases of these elements, in the same method. Most of those were relaxed by a learned potential and then loosely by DFT, which in a few left the potential's cell as it was.", "In our tests the cohesive energies of 22 transition metals missed by 0.4 eV per atom on average, and a compound carries its elements' errors in proportion.", "The states at the Fermi level are averaged over about 0.1 eV.", "A label such as Pt1 counts that element's sites, in the structure's order.", "The formation energy is relative to hcp Y (ferromagnetic in r²SCAN, unlike the real metal; the moments lower that metal by about 40 meV per Y atom), fcc Pt and fcc Au.", "Our list of phases has no other structure of this formula, so none was compared."], "structure": {"cell": {"a": 5.825, "b": 11.634, "c": 4.132}, "sites": [["Y", "4g", 0.2401, 0.1286, 0], ["Pt", "2b", 0, 0, 0.5], ["Pt", "4g", 0.2463, 0.3759, 0], ["Pt", "4h", 0.0079, 0.7512, 0.5], ["Au", "2d", 0, 0.5, 0.5]], "relaxed_in": "r²SCAN", "before_relaxation": {"source": "a calculated one from the Alexandria database", "space_group": "Pbam", "cell": {"a": 5.874, "b": 11.734, "c": 4.161}, "sites": [["Y", "4g", 0.2401, 0.1287, 0], ["Pt", "2b", 0, 0, 0.5], ["Pt", "4g", 0.2468, 0.3759, 0], ["Pt", "4h", 0.008, 0.7512, 0.5], ["Au", "2d", 0, 0.5, 0.5]]}}, "values": {"formation_energy_eV_per_atom": -1.029, "energy_above_hull_meV_per_atom": 0, "cohesive_energy_eV_per_atom": 6.04, "band_gap_eV": 0.0, "states_at_fermi_level_per_eV_per_atom": 0.4, "unenhanced_sommerfeld_coefficient_mJ_per_K2_per_mol_of_atoms": 0.93, "density_g_per_cm3": 16.01, "volume_Å3_per_atom": 17.5, "magnetic_order": "none", "formation_energy_with_spin_orbit_eV_per_atom": -0.989, "band_gap_with_spin_orbit_eV": 0.0, "states_at_fermi_level_with_spin_orbit_per_eV_per_atom": 0.43, "dimensions_of_bonding": 3, "is_polar": false, "nearest_neighbours_Å": {"Y–Pt": 2.88, "Pt–Au": 2.9, "Pt–Pt": 2.9}, "neighbours": {"Y": "10 Pt at 2.88 to 2.95 Å and 2 Au at 2.97 Å [cuboctahedron]", "Pt1": "6 Pt (2 at 2.90 and 4 at 2.92 Å), 4 Y at 2.91 Å and 2 Au at 2.91 Å [cuboctahedron]", "Pt2": "4 Y (2 at 2.88, 1 at 2.94 and 1 at 2.95 Å), 2 Au at 2.90 Å and 6 Pt (2 at 2.90, 2 at 2.92 and 2 at 2.94 Å) [cuboctahedron]", "Pt3": "4 Y (2 at 2.88 and 2 at 2.91 Å), 7 Pt (3 at 2.90, 2 at 2.91 and 2 at 2.94 Å) and 1 Au at 2.92 Å [cuboctahedron]", "Au": "8 Pt (4 at 2.90, 2 at 2.91 and 2 at 2.92 Å) and 4 Y at 2.97 Å [cuboctahedron]"}, "lowest_mixture_of_other_formulas": [{"formula": "YPt3", "space_group": "Pm-3m", "share_of_atoms": 0.833, "formation_energy_eV_per_atom": -1.057, "structure_is_from": "the Materials Project"}, {"formula": "YAu3", "space_group": "Pmmn", "share_of_atoms": 0.167, "formation_energy_eV_per_atom": -0.759, "structure_is_from": "the Materials Project"}], "energy_above_that_mixture_meV_per_atom": -22}, "notes_on_the_results": {"notes": ["The relaxed crystal is itself among the listed phases, one from Alexandria.", "No lower state came from starting with parallel spins."]}, "run_times": {"relaxation_and_ground_state": ["The learned potential PET-MAD, first guess at the structure, which DFT may not use (16 atoms): 15 s on 4 vCPUs (AMD EPYC).", "Our DFT code, r²SCAN single point, 2 runs (16 atoms): 17 s (120 k-points, light settings) and 37 s (32 k-points, spin-polarised) on 4 vCPUs (Intel Xeon).", "Our DFT code, r²SCAN single point, 3 runs (16 atoms): from 13 s to 38 s (both of those: 120 k-points, spin-polarised, light settings) on 16 vCPUs (Intel Xeon), summing to 72 s.", "Our DFT code, r²SCAN relaxation (16 atoms, 140 k-points, 5 steps): 12 s on 16 vCPUs (Intel Xeon).", "Our DFT code, r²SCAN single point with band energies (16 atoms, 180 k-points, bands at 156 k-points): 13 s on 16 vCPUs (AMD EPYC).", "Our DFT code, r²SCAN single point with density of states (16 atoms, 64 k-points, 512-point k-mesh for the density of states): 13 s on 16 vCPUs (Intel Xeon).", "Our DFT code, r²SCAN+SOC single point with density of states (16 atoms, 64 k-points, 512-point k-mesh for the density of states): 87 s on 16 vCPUs (Intel Xeon).", "Together these used 57 vCPU-minutes."]}}